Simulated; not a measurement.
{"formula": "Sc2Cr4Si5", "space_group": "Ibam", "property": "Bader charges", "method": {"name": "r²SCAN, with Bader's analysis of the density", "program": "our DFT code", "known_error": "In our tests on over 100 crystals, our DFT code's and VASP's mean charges of an element differed by 0.01 e in the median, and by about 0.3 e at most, in perchlorates, where our DFT code's match a calculation with all the electrons."}, "notes": ["Sites are numbered by element in the order of the structure's list, and are given only where an element's atoms differ by 0.05 e or more.", "A Bader charge is not an oxidation state: in a salt it's usually smaller, and in an alloy it also counts how the atoms share the space.", "Our own script averages the atoms' charges, and gives any maximum of the density on a bond between two like atoms of a non-metal or metalloid to those atoms.", "Electrons between the atoms, as in an electride, count as an atom's unless the density has a maximum there.", "The remaining notes are on the crystal's structure and ground state.", "r²SCAN puts the magnetic metals Cr, Fe and Co too low in energy beside many of their compounds, so one that has been made can seem unstable, most of all where that element is among its competing phases.", "r²SCAN can give a metal moments that are too large, or that the real one lacks, and can choose the wrong order."], "caution": "The crystal's structure or ground state is in some doubt; see the notes after the results.", "structure": {"cell": {"a": 7.591, "b": 16.163, "c": 4.931}, "sites": [["Sc", "8j", 0.12, 0.1417, 0], ["Cr", "8g", 0, 0.309, 0.25], ["Cr", "8j", 0.2448, 0.4382, 0], ["Si", "4a", 0, 0, 0.25], ["Si", "8j", 0.0773, 0.5632, 0], ["Si", "8j", 0.2043, 0.7905, 0]], "relaxed_in": "r²SCAN", "starting_structure": "a calculated one from the Materials Project"}, "values": {"mean_charges_e": {"Sc": 1.47, "Cr": 0.43, "Si": -0.93}, "charges_of_unlike_sites_e": {"Si1": -1.02, "Si2": -0.66, "Si3": -1.17}, "mean_basin_volumes_Å3": {"Sc": 10.0, "Cr": 11.5, "Si": 17.0}}, "ground_state": {"method": "r²SCAN", "program": "our DFT code", "energy_above_hull_meV_per_atom": 3, "magnetic_order": "antiferromagnetic"}, "notes_on_the_results": {"notes": ["The remaining notes are on the crystal's structure and ground state.", "In its magnetic order, a distortion shifts atoms by up to 0.01 Å, which is averaged out in the structure that is given."]}, "run_times": {"this_property": ["Our DFT code, r²SCAN single point with Bader charges (22 atoms, 320 k-points, spin-polarised): 3.2 min on 16 vCPUs (AMD EPYC)."]}}